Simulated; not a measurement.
{"formula": "NaLuSiO4", "space_group": "Pnma", "property": "refractive index and optical absorption", "method": {"name": "r²SCAN by independent particles, moved to HSE06's gap, without excitons, local fields, phonons or spin–orbit coupling", "program": "dft", "known_error": "In our tests on 54 crystals with direct gaps over 1.2 eV, it missed the refractive index measured below the gap by 3% on average, while Abbe numbers were about a quarter too high, and absorption near the edge was often only half the measured."}, "notes": ["r²SCAN puts lutetium's filled 4f level too high, so it may form the valence top here or mix into it, where a real crystal's doesn't.", "The onsets share the error of HSE06's gap. In our tests on 19 crystals other than halides to which it gave over 6 eV, HSE06 missed the measured gap, mostly an edge of absorption, by 0.65 eV on average, and was usually too narrow.", "The remaining notes are on the crystal's structure and ground state.", "The gap in r²SCAN is typically 20 to 30% too narrow, by our tests."], "caution": "Some of these results are doubtful; see the notes after them.", "values": {"refractive_index_at_long_wavelengths": 1.68, "electronic_permittivity": 2.83, "refractive_index_at_589_nm": 1.7, "refractive_index_at_589_nm_by_polarisation": {"along a": 1.71, "along b": 1.7, "along c": 1.68}, "birefringence_at_long_wavelengths": 0.025, "birefringence_at_589_nm": 0.026, "abbe_number": 64, "onset_of_direct_absorption_at_1_per_μm_eV": 6.62, "onset_above_band_gap_eV": 0.48, "onset_of_direct_absorption_at_10_per_μm_eV": 7.94, "direct_absorption_at_589_nm_per_μm": 0, "efficiency_of_an_ideal_solar_cell_0.5_μm_thick_by_direct_absorption_percent": 0.0}, "structure": {"cell": {"a": 11, "b": 6.308, "c": 5.095}, "sites": [["Na", "4a", 0, 0, 0], ["Lu", "4c", 0.2206, 0.25, 0.4977], ["Si", "4c", 0.3996, 0.25, 0.0593], ["O", "4c", 0.0388, 0.25, 0.3355], ["O", "4c", 0.3862, 0.25, 0.7449], ["O", "8d", 0.1729, 0.5496, 0.7016]], "relaxed_in": "r²SCAN", "starting_structure": "a calculated one from the Alexandria database"}, "ground_state": {"method": "r²SCAN", "program": "dft", "energy_above_hull_meV_per_atom": 0, "magnetic_order": "none"}, "notes_on_the_results": {"notes": ["Every transition is moved up by 1.23 eV, which makes the least direct gap 6.20 eV, as in HSE06. The band gap in HSE06 is 6.14 eV, and without phonons nothing is absorbed between the two.", "The transition across r²SCAN's least direct gap, at Γ, is forbidden or nearly so: its Kane energy 2|p|²/m is under 0.01 eV. The first transition at that point whose mean Kane energy is 1 eV or more lies 0.38 eV higher.", "Direct absorption that is under 1 per μm, but can still matter in a thick piece, begins at the least direct gap of 6.20 eV.", "Some polarisation reaches 1 per μm at 6.55 eV, and at 6.93 eV all of them do, a spread of 0.38 eV. By axis, it is first reached at 6.79 eV along a, 6.55 eV along b and 6.93 eV along c.", "Up to 13 eV, the mean ε₂, smoothed by 0.1 eV, has peaks of 4.1 at 9.4 eV and 3.4 at 11.6 eV.", "Spin–orbit coupling, which is left out, narrows the band gap by 0.10 eV, and may move the onsets by as much.", "The remaining notes are on the crystal's structure and ground state.", "Learned potentials relaxed some other structures of this formula and put them higher, and DFT didn't calculate them, so one may still be lower."]}, "run_times": {"this_property": ["HSE06 single point with band energies (28 atoms, 18 k-points, bands at 6 k-points): 45 s on 16 vCPUs (Intel Xeon).", "r²SCAN single point with independent-particle optics (28 atoms, 48 k-points, 24-point k-mesh for the optics, 223 bands, k·p interpolation between the k-points): 3.8 min on 4 vCPUs (Intel Xeon).", "r²SCAN single point with independent-particle optics (28 atoms, 48 k-points, 1 k-point for the optics, 71 empty bands): 41 s on 4 vCPUs (Intel Xeon).", "Together these used 30 vCPU-minutes."]}}